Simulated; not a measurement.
{"material": "amorphous Si₅₃C₃₀H₁₀N₇ at 2.502 g/cm³", "nominal_atomic_percent": {"C": 30.0, "H": 10.0, "N": 7.0, "Si": 53.0}, "how_its_cells_were_made": "Learned potentials (NEPs) cooled 6 melts of about 106 atoms (starting temperature 3300 to 3800 K) at 7.4 to 130 K/ps, at the stated density. Of several coolings of each, the amorphous one of lowest energy was annealed by the learned potential PET-MAD. The amorphous ones were 1 from NEP89 and 5 from the NEP fitted to PBEsol. VASP, in r²SCAN+rVV10 without spin, then relaxed each glass's atoms at 0 K. Springs hindered gas molecules from forming while it was hot. The density is an input. So fast a quench leaves far more dangling bonds than a real film has, and the composition may really crystallise or unmix.", "cell": "Number 2 of 6. One cell's values scatter about the glass's.", "atoms_in_the_cell": {"C": 32, "H": 10, "N": 8, "Si": 56}, "structure": {"method": "A learned potential's quench, last relaxed in r²SCAN+rVV10 by our DFT code.", "cubic_cell_side_angstrom": 11.133, "positions_angstrom": {"C": [[0.87, 8.42, 6.03], [3.17, 1.99, 4.15], [5.19, 2.18, 10.01], [1.59, 1.26, 1.51], [2.42, 5.67, 6.27], [0.87, 2.93, 6.32], [2.39, 0.08, 6.78], [7.53, 6.1, 9.25], [5.84, 3.03, 2.09], [6.94, 1.82, 7.58], [9.68, 0.55, 2.3], [8.95, 2.16, 5.15], [5.62, 8.91, 3.6], [2.96, 7.35, 3.6], [8.58, 10.29, 4.45], [3.01, 0.71, 9.77], [5.96, 3.34, 5.07], [11.09, 8.55, 3.0], [3.91, 2.64, 7.15], [11.12, 5.07, 8.16], [11.07, 0.1, 4.97], [5.1, 5.41, 7.65], [1.94, 7.35, 8.82], [10.22, 2.89, 0.34], [2.41, 4.01, 8.88], [10.53, 5.76, 4.89], [9.16, 7.22, 7.31], [10.76, 5.57, 1.64], [0.18, 3.05, 3.41], [2.52, 10.07, 3.98], [3.93, 8.46, 6.43], [3.45, 4.67, 3.47]], "H": [[0.3, 0.68, 10.23], [2.01, 9.95, 0.07], [8.5, 10.49, 9.08], [2.84, 7.68, 9.37], [6.7, 9.46, 6.1], [8.81, 7.4, 2.15], [5.3, 0.74, 5.67], [9.69, 8.17, 5.06], [9.63, 2.18, 7.68], [2.25, 8.7, 1.49]], "N": [[5.23, 4.85, 10.92], [7.77, 5.01, 5.92], [8.51, 4.23, 3.31], [8.06, 5.02, 0.72], [6.2, 5.87, 2.52], [3.82, 11.05, 1.69], [7.66, 7.43, 4.64], [5.22, 6.32, 5.19]], "Si": [[7.2, 9.15, 4.72], [10.42, 8.65, 7.18], [8.67, 2.05, 10.52], [10.81, 1.99, 9.88], [3.19, 6.1, 2.18], [10.22, 10.29, 3.47], [9.57, 10.61, 6.09], [8.22, 0.51, 0.97], [4.94, 0.31, 9.6], [7.25, 4.5, 2.17], [8.05, 9.19, 9.69], [0.61, 4.96, 6.25], [3.52, 2.45, 9.06], [5.3, 7.2, 6.88], [8.79, 6.42, 5.66], [6.1, 4.9, 9.21], [7.89, 3.62, 4.84], [0.7, 3.31, 8.21], [1.83, 8.68, 2.91], [1.41, 5.57, 9.39], [2.43, 3.04, 1.05], [3.39, 5.96, 4.73], [5.56, 2.02, 6.42], [6.53, 10.16, 0.02], [1.34, 5.24, 0.78], [10.95, 1.91, 1.84], [3.9, 10.1, 7.47], [10.23, 7.43, 1.68], [0.63, 8.77, 9.11], [10.29, 4.66, 3.29], [3.91, 8.82, 4.45], [4.84, 3.2, 0.42], [9.59, 5.95, 9.0], [7.48, 7.58, 8.09], [2.78, 0.54, 3.0], [6.8, 2.68, 9.16], [6.56, 1.28, 2.41], [2.12, 3.32, 3.28], [1.42, 10.25, 5.5], [3.46, 4.5, 7.4], [8.59, 1.47, 6.89], [5.38, 10.32, 2.11], [10.86, 2.07, 5.01], [6.2, 7.03, 3.79], [2.05, 10.67, 8.62], [10.0, 8.01, 10.48], [7.37, 6.38, 11.02], [2.59, 1.88, 6.07], [8.41, 0.94, 3.78], [9.76, 4.71, 0.2], [5.28, 6.19, 0.97], [11.0, 7.61, 4.66], [4.69, 3.23, 3.67], [6.05, 4.91, 6.04], [2.59, 0.15, 0.39], [2.28, 7.49, 6.93]]}}, "density": {"method": "It's an input.", "g_per_cm3": 2.5}, "pressure": {"method": "The static pressure at that density, in r²SCAN+rVV10 by our DFT code.", "known_error": "It was within 1.5 GPa of VASP's in 19 films. It depends on the quench, and isn't a prediction of a deposited film's stress.", "gpa": -6.9}, "thermal_conductivity": {"method": "Calculated by the harmonic theory of Allen and Feldman, in r²SCAN+rVV10 without spin, by our plane-wave PAW DFT code. That relaxed the cell's atoms again at its volume, to 0.003 eV/Å, and found its force constants by perturbation theory, at 500 eV and the k-point (¼, ¼, ¼). They were interpolated to 4×4×4 wavevectors, with the long-ranged forces of the Born charges. A mode's diffusivity sums its couplings to the others by the heat flux, and we gave that sum's delta function a Gaussian's standard deviation of 1.5 meV, which is four spacings of the lower half of the modes. The modes have Bose–Einstein statistics, and the structure is frozen at every temperature. Anharmonicity, the long free paths of sound waves, any electrons' heat and a film's interfaces are left out.", "known_error": "It failed its check, and can read far too low. For 17 films of silicon nitride, silicon and carbon at room temperature, it gave a median 0.7 of the measured value, and 0.4 to 1.0 for eight in ten. It told them apart no better than one constant does. Hydrogenated silicon came out at a third of the measured value, and a bulk diamond-like carbon at under a tenth. Three carbon films read 0.8 to 1.5 at room temperature, and 0.4 to 0.9 at 100 K.", "cautions": ["Some of these results are doubtful; see the notes after them."], "at_300_k_w_per_m_k": 0.977, "along_x_y_and_z_at_300_k_w_per_m_k": [1.09, 0.906, 0.93], "by_temperature_w_per_m_k": {"100 K": 0.425, "150 K": 0.646, "200 K": 0.799, "250 K": 0.904, "300 K": 0.977, "400 K": 1.07, "500 K": 1.12, "600 K": 1.15}, "notes_on_the_results": {"cautions": ["In this cell, halving or doubling the Gaussian changes the value at 100 K by 19%."]}}, "dielectric_response": {"method": "Perturbation theory in r²SCAN+rVV10 by our DFT code, on a shifted 2×2×2 mesh, with the ions' part from the harmonic modes at Γ. One soft mode can dominate that part in a cell.", "known_error": "These weren't checked against measurements, and defect levels in a quenched cell's gap can inflate them. In 16 cells the electronic constant was a median 7% above that of a method in VASP, and the static one 11%.", "electronic_dielectric_constant": 8.92, "static_dielectric_constant": 12.9, "mean_born_charges_e": {"C": -2.73, "H": -0.57, "N": -3.02, "Si": 2.09}}, "run_times": ["r²SCAN+rVV10 relaxation, perturbation theory with a field and Allen–Feldman sums in our DFT code (106 atoms): 723 s on 16 vCPUs (AMD EPYC)."]}